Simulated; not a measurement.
{"formula": "Eu2GeS4", "space_group": "P2_1/m", "property": "Mössbauer parameters", "of": {"nucleus": "151Eu"}, "method": {"name": "r²SCAN", "program": "dft", "known_error": "In our tests its isomer shifts missed 26 measured ones by 1.3 mm/s on average, of a range of 14."}, "notes": ["The parameters are for atoms at rest. Velocities are for the γ ray of 21.54 keV. The coupling is eQVzz, for the ground level's tabulated quadrupole moment Q of +903 mb (Stone, IAEA, INDC(NDS)-0833, 2021). A site's number counts its element's sites in the structure's order.", "The isomer shift is against EuF₃, from the density at the nucleus by a straight line that is fitted to the measured shifts of 26 sites. It spreads the shifts of Eu(II) about half as widely again as they are measured. For Eu(III) it has held only in oxides and a fluoride. Beside Cl and Br, r²SCAN left that ion partly divalent, and its shift 4 mm/s too low. We haven't compared this nucleus's calculated couplings with measured ones.", "Spin–orbit coupling is left out, which can move the gradients at and beside Eu. In our tests it moved some heavy elements' by next to nothing, and Bi's in Bi₂Se₃ by over half.", "The gradients are those of the magnetic state, whose order, uneven filling of the orbitals or slight distortion can give a site a gradient or an asymmetry that the structure's symmetry forbids.", "The line was fitted to shifts from −13.6 to +0.8 mm/s, so one outside that range may be further off.", "The remaining notes are on the crystal's structure and ground state.", "A real form can lie above another if it is made at high pressure or temperature. DFT can also misrank two forms, as r²SCAN puts rutile above anatase, and hcp Co above bcc.", "r²SCAN can make the volume of a compound of divalent Eu 5% too small.", "r²SCAN puts europium's filled 4f states too high, so the real gap may be much wider than r²SCAN's.", "r²SCAN can choose the wrong magnetic order, or give one to a crystal that really has none."], "structure": {"cell": {"a": 6.674, "b": 6.657, "c": 8.076, "beta": 107.93}, "sites": [["Eu", "2e", 0.2217, 0.25, 0.0547], ["Eu", "2e", 0.2606, 0.25, 0.5651], ["Ge", "2e", 0.7684, 0.25, 0.1973], ["S", "2e", 0.5773, 0.25, 0.3778], ["S", "2e", 0.5898, 0.25, 0.9173], ["S", "4f", 0.0072, 0.0041, 0.7427]], "relaxed_in": "r²SCAN", "starting_structure": "a calculated one from the Materials Project"}, "values": {"sites": {"Eu1": {"isomer_shift_mm_per_s": -12.7, "quadrupole_coupling_mm_per_s": -12.6, "Vzz_1e21_V_per_m2": -10.0, "asymmetry": 0.57, "Vzz_axis": "at 31° to its shortest bond (to S)"}, "Eu2": {"isomer_shift_mm_per_s": -13.7, "quadrupole_coupling_mm_per_s": -7.94, "Vzz_1e21_V_per_m2": -6.32, "asymmetry": 0.15, "Vzz_axis": "at 29° to its shortest bond (to S)"}}, "mean_isomer_shift_mm_per_s": -13.2}, "ground_state": {"method": "r²SCAN", "program": "dft", "energy_above_hull_meV_per_atom": 7, "magnetic_order": "ferromagnetic"}, "notes_on_the_results": {"notes": ["No hyperfine field is given, since in our tests at Eu and Gd its contact part was 3 to 8 times the whole measured field.", "The remaining notes are on the crystal's structure and ground state.", "The crystal lies 7 meV per atom above another structure of this formula, one from the Materials Project in space group P2_1."]}, "run_times": {"this_property": ["r²SCAN single point with electric field gradients (14 atoms, 120 k-points, spin-polarised): 41 s on 16 vCPUs (AMD EPYC)."]}}